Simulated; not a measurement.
{"formula": "VO2", "space_group": "P-1", "property": "magnetic ordering temperature, exchange couplings and magnons", "method": {"name": "r²SCAN+U (U = 1 eV on V) fit to collinear orders' energies, with a classical Monte Carlo", "program": "The DFT code and UppASD 6.0.2", "known_error": "On oxides and fluorides with a U it was mostly too low, and came within a quarter of the measured ordering temperature for 7 of 9 in our first test but only 1 of 11 in a second, where it gave 0.1 to 2 times the measured one, and it was far too high for a ferromagnetic iodide."}, "notes": ["The couplings are from the energies of collinear orders, with the relaxed crystal held. 24 runs were made, in cells of up to 24 atoms. The k-meshes have 32 to 72 points.", "The magnons are from linear spin-wave theory without anisotropy.", "The Curie–Weiss temperature is much rougher than an ordering temperature, and can have the wrong sign where couplings compete.", "A coupling's neighbours are the number of such pairs that an atom of its first site has, on average.", "With the same couplings, quantum spins S would have mean-field and Curie–Weiss temperatures (S + 1)/S times as large as these classical ones.", "With a U the couplings and magnons may still be too strong. Classical spins order too low, which can hide that in the temperature.", "An element's sites are numbered as they come in the structure.", "The remaining notes are on the crystal's structure and ground state.", "In our tests on oxides, the gap in r²SCAN with a U missed measured ones by 0.5 eV on average, and was about as often too wide as too narrow.", "r²SCAN+U can choose the wrong magnetic order, or give one to a crystal that really has none."], "caution": "The crystal's structure or ground state is in some doubt; see the notes after the results.", "values": {"neel_temperature_K": 68, "mean_field_temperature_K": 127, "curie_weiss_temperature_K": -51, "model_keeps_the_order": true, "magnon_bandwidth_meV": 37, "fastest_magnon_speed_km_per_s": 11, "slowest_magnon_speed_km_per_s": 4.5, "mean_spins_with_what_they_induce_μB": {"V1": 2.0}, "chief_couplings": [{"pair": "V1–V1", "distance_Å": 3.03, "neighbours": 1, "spins": "opposed", "J_meV": -15.3}, {"pair": "V1–V1", "distance_Å": 3.06, "neighbours": 1, "spins": "opposed", "J_meV": -8.5}, {"pair": "V1–V1", "distance_Å": 4.87, "neighbours": 2, "spins": "parallel", "J_meV": 0.8}, {"pair": "V1–V1", "distance_Å": 5.02, "neighbours": 1, "spins": "parallel", "J_meV": 3.7}, {"pair": "V1–V1", "distance_Å": 5.08, "neighbours": 1, "spins": "parallel", "J_meV": 1.3}, {"pair": "V1–V1", "distance_Å": 5.15, "neighbours": 1, "spins": "opposed", "J_meV": 0.37}, {"pair": "V1–V1", "distance_Å": 5.2, "neighbours": 2, "spins": "parallel", "J_meV": 0.6}, {"pair": "V1–V1", "distance_Å": 5.59, "neighbours": 1, "spins": "parallel", "J_meV": 1.9}, {"pair": "V1–V1", "distance_Å": 5.89, "neighbours": 2, "spins": "opposed", "J_meV": -0.34}, {"pair": "V1–V1", "distance_Å": 6.43, "neighbours": 2, "spins": "opposed", "J_meV": 0.6}]}, "measured": ["Measured on V2O4 (rutile, P42/mnm): Curie-Weiss temperature -720 K (magnetic susceptibility)."], "structure": {"cell": {"a": 4.871, "b": 5.202, "c": 5.893, "alpha": 90.4, "beta": 72.68, "gamma": 81.96}, "sites": [["V", "2i", 0.0187, 0.2447, 0.3624], ["V", "2i", 0.36, 0.1929, 0.7783], ["O", "2i", 0.2098, 0.3853, 0.5842], ["O", "2i", 0.2324, 0.9114, 0.7907], ["O", "2i", 0.2593, 0.8814, 0.3419], ["O", "2i", 0.2585, 0.3275, 0.0594]], "relaxed_in": "r²SCAN+U (U = 1 eV on V)", "starting_structure": "a calculated one from the Alexandria database"}, "ground_state": {"method": "r²SCAN+U", "program": "dft", "energy_above_hull_meV_per_atom": 30, "magnetic_order": "antiferromagnetic"}, "notes_on_the_results": {"notes": ["They are fitted to E = −Σ J e·e over pairs of unit vectors, so a positive J favours parallel spins. There are 13 couplings, out to 6.6 Å, which take in those of longer bonds. Of the couplings, 3 are too small to tell from none, and taken as none. The fit has no separate term for 2 bonds within that reach. The fit misses the energies by 0.15 meV per spin, where those energies span 30 meV per spin.", "All of one atom's couplings add up to: V1 +32.7 meV. In such a sum each counts as positive where it favours this order. In the model, parallel spins lie 23 meV per spin above this order, with the structure held.", "In the model this order is stable against every small turn, so no spiral, canting or other order lies lower.", "The remaining notes are on the crystal's structure and ground state.", "The crystal lies 30 meV per atom above another structure of this formula, one from our own calculations in space group P2_1/c.", "Another structure of this formula, a measured one (COD 3000344) in space group P2_1/c, lies 21 meV per atom below the crystal."]}, "run_times": {"this_property": ["r²SCAN+U single point, 22 runs (24 atoms, spin-polarised): from 12 s (36 k-points) to 24 s (40 k-points) on 16 vCPUs (AMD EPYC), summing to 6.2 min.", "r²SCAN+U single point, 2 runs (12 atoms, 72 k-points, spin-polarised): 19 to 30 s each on 4 vCPUs (AMD EPYC).", "UppASD, classical Heisenberg Monte Carlo temperature scan with the model's ground state and spin waves (4 spins and 28 couplings per cell, supercells of some thousands of spins): 22 s on 16 vCPUs (AMD EPYC).", "Together these used 1.8 vCPU-hours."]}}